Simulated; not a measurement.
{"formula": "AgCuAl2Se4", "space_group": "I-42m", "property": "point defect", "of": {"defect": "Se vacancy"}, "method": {"name": "HSE06 supercell at one k-point, with the atoms held where r²SCAN left them after a search in PBEsol, and corrected for its size", "program": "VASP 6.6.1, with our DFT code for the band gap and the permittivities, and pydefect 0.10.1 for the correction", "known_error": "Seven anion vacancies' levels were 0.5 eV from measured ones on average."}, "notes": ["Charges from +2 to −2 were calculated, in a supercell of 48 atoms whose images lie 10.6 Å apart. There, at one mean-value k-point, away from Γ, VASP relaxed 13 defect structures with PBEsol, and then, with r²SCAN, the best at each charge that the defect held. A relaxation stops, often at its first step in the second functional, once it is predicted to gain under 4 meV more in the first or 8 meV in the second, and that gain is counted. One that runs out of steps may have up to 50 meV left. The size correction (after Kumagai and Oba) uses a static permittivity of 8.3 to 8.9 by axis.", "Only the nearest neighbours are listed, so longer bonds may be left out.", "The remaining notes are on the crystal's structure and ground state.", "r²SCAN puts Cu's and Ag's filled d levels too high, so such a compound's gap is typically 0.6 to 1.1 eV too narrow, and can close."], "values": {"host_band_gap_eV": 1.75, "stable_charges": [2, 0, -1], "transition_levels": [{"charges": "+2/0", "above_valence_band_eV": 0.31, "below_conduction_band_eV": 1.44}, {"charges": "0/-1", "above_valence_band_eV": 1.12, "below_conduction_band_eV": 0.62}]}, "structure": {"cell": {"a": 5.595, "c": 11.775}, "sites": [["Ag", "2a", 0, 0, 0], ["Cu", "2b", 0, 0, 0.5], ["Al", "4d", 0, 0.5, 0.25], ["Se", "8i", 0.2346, 0.2346, 0.368]], "relaxed_in": "r²SCAN", "starting_structure": "a calculated one from the Alexandria database"}, "ground_state": {"method": "r²SCAN", "program": "our DFT code", "energy_above_hull_meV_per_atom": 34, "magnetic_order": "none"}, "notes_on_the_results": {"notes": ["VASP then ran HSE06 on five of the defect's structures and on the perfect cell, with the atoms held. Those are the states that were stable in r²SCAN or might become so, and the hybrid hasn't tested any other charge. The valence-band top is the perfect cell's highest level, moved by r²SCAN's step from its k-point to the true top, and the gap of 1.7 eV is HSE06's by our DFT code.", "As the Fermi level rises through the gap, the defect's charge goes from +2 to 0, then −1. (+2/0) lies 0.31 eV above the valence-band top and 1.44 eV below the conduction-band bottom. It takes more than one electron at once (negative U), and there the charge +1 lies 0.79 eV higher. (0/−1) lies 1.12 eV above the valence-band top and 0.62 eV below the conduction-band bottom.", "Counting from the valence-band top, the study from r²SCAN's energies, in the same gap, has (+2/0) at 0.24 eV; (0/−1) at 1.06 eV.", "At a charge of +2, one Al atom nearby moves 1.0 Å away from the site, and then has 3 Se at 2.36 Å, while one other Al atom moves 1.0 Å away from the site. At a charge of 0, one Ag atom nearby moves 1.6 Å towards the site, and then has 2 Al at 2.63 Å and 1 Se at 2.92 Å. At a charge of −1, with one unpaired electron and 56% of the atoms' spin on two Al, one Cu and one Ag, one Cu atom nearby moves 1.8 Å towards the site, and then has 1 Se at 2.39 Å, 1 Ag at 2.46 Å and 2 Al at 2.53 Å."]}, "run_times": {"this_property": ["Our DFT code, r²SCAN single point (8 atoms, 75 k-points): 11 s on 4 vCPUs (Intel Xeon Platinum 8488C).", "Our DFT code, HSE06 single point (8 atoms, 75 k-points): 35 s on 16 vCPUs (Intel Xeon).", "Our DFT code, r²SCAN single point with band energies (8 atoms, 147 k-points, bands at 4 k-points): 12 s on 4 vCPUs (Intel Xeon).", "Our DFT code, r²SCAN DFPT Γ-point phonons, permittivity and Born charges with their ground state (8 atoms, 147 k-points, 8×8×8 k-mesh for the density and further k-points of its own for the field's response): 3.2 min on 4 vCPUs (Intel Xeon 6975P-C).", "pydefect, finite-size charge corrections, 18 runs: 2 to 3 s each on 4 vCPUs, summing to 42 s.", "Its runs, timed or not, include those on the perfect crystal, and the semilocal search for the defect's structures."]}}